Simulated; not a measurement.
{"formula": "C24H22Na2O12P4", "space_group": "P-1", "property": "surface energy and band edges", "of": {"face": "(1 1 0)", "termination": "H (out of H3C2PO), with 2 O at 0.28 Å, HO at 0.39 Å, half a plane of H at 0.80 Å, half a plane of H at 0.92 Å, HC at 1.08 Å, P at 1.25 Å, H2C2PO (out of H3C2PO) at 1.73 Å and C at 1.91 Å beneath it as cut"}, "method": {"name": "r²SCAN+rVV10 on a slab, with HSE06 for the band edges that are marked so", "program": "dft", "known_error": "In our tests on ten faces, ionisation energies were on average 0.4 eV off in HSE06 and 0.8 in r²SCAN, and up to 1.1 and 1.7 too low (MgO), and seven faces' affinities 0.3 and 0.4 eV off on average, and up to 0.9 and 1.2; the surface energy is untested."}, "notes": ["The band edges are the crystal's own, and leave out the face's states in the gap.", "The cut isn't flat, but goes round some atoms.", "The slab is bare and stoichiometric. A learned potential (PET-OMat) chose its cut and starting positions, from which r²SCAN+rVV10 relaxed it, with its middle held. A reconstruction may have been missed.", "The remaining notes are on the crystal's structure and ground state.", "The gap in r²SCAN+rVV10 is typically 20 to 30% too narrow, by our tests."], "caution": "Some of these results are doubtful; see the notes after them.", "structure": {"cell": {"a": 5.654, "b": 7.814, "c": 14.174, "alpha": 89.19, "beta": 84.76, "gamma": 82.56}, "sites": [["Na", "2i", 0.1978, 0.3144, 0.008], ["H", "2i", 0.005, 0.0391, 0.7223], ["H", "2i", 0.0845, 0.0117, 0.1155], ["H", "2i", 0.1321, 0.5058, 0.7733], ["H", "2i", 0.1003, 0.0989, 0.5566], ["H", "2i", 0.1819, 0.1555, 0.4254], ["H", "2i", 0.2512, 0.5833, 0.6105], ["H", "2i", 0.2792, 0.2132, 0.2588], ["H", "2i", 0.3443, 0.6438, 0.4814], ["H", "2i", 0.4608, 0.718, 0.3184], ["H", "2i", 0.4462, 0.5404, 0.889], ["H", "2i", 0.5043, 0.095, 0.8974], ["C", "2i", 0.0276, 0.4745, 0.7171], ["C", "2i", 0.0357, 0.5232, 0.4504], ["C", "2i", 0.0946, 0.5172, 0.624], ["C", "2i", 0.1729, 0.6101, 0.2605], ["C", "2i", 0.1842, -0.0033, 0.6904], ["C", "2i", 0.237, 0.6091, 0.4269], ["C", "2i", 0.2397, 0.0301, 0.5952], ["C", "2i", 0.3041, 0.6519, 0.3339], ["C", "2i", 0.357, 0.911, 0.7448], ["C", "2i", 0.361, 0.1107, 0.3945], ["C", "2i", 0.4154, 0.1443, 0.2993], ["C", "2i", 0.4695, 0.9797, 0.5505], ["P", "2i", 0.2581, 0.6625, 0.1393], ["P", "2i", 0.2977, 0.8868, 0.8703], ["O", "2i", 0.0248, 0.8736, 0.8926], ["O", "2i", 0.1057, 0.5816, 0.0772], ["O", "2i", 0.2604, 0.8582, 0.1316], ["O", "2i", 0.3339, 0.0611, 0.916], ["O", "2i", 0.4547, 0.736, 0.9058], ["O", "2i", 0.4666, 0.4114, 0.88]], "relaxed_in": "r²SCAN+rVV10", "starting_structure": "a measured one from the Crystallography Open Database", "slab": {"atoms": 320, "thickness_A": 24.2, "surface_cell": {"a": 9.03, "b": 14.17, "gamma": 92.6}}}, "values": {"surface_energy_J_per_m2": 0.25, "ionisation_energy_eV": 7.05, "electron_affinity_eV": 3.92, "ionisation_energy_hse06_eV": 7.42, "electron_affinity_hse06_eV": 3.64, "gap_at_face_eV": 2.92, "filled_surface_states_above_valence_top_eV": 0.21, "tensile_surface_stress_averaged_over_directions_N_per_m": 0.3, "outer_atoms_move_out_from_slab_middle_A": {"H": -0.03}}, "ground_state": {"method": "r²SCAN+rVV10", "program": "dft", "energy_above_hull_meV_per_atom": 111, "magnetic_order": "none"}, "notes_on_the_results": {"notes": ["Relaxing forms new H–O bonds of 1.04 Å in place of severed ones.", "It moves H atoms by up to 1.2 Å, so the values are of a face that has rearranged, and may no longer end as it was cut.", "The cut breaks 3.1 Na–O (2.41 to 2.44 Å) bonds per nm², besides 1.6 H–O (1.45 Å) contacts, for the two new faces together."]}, "run_times": {"this_property": ["The learned potential PET-OMat, first guess at the structure, which DFT may not use (64 atoms): 49 s on 4 vCPUs (AMD EPYC).", "The learned potential PET-OMat, screening and relaxations of candidate slabs, 4 runs: from 8.7 min (at most 128 atoms, 1 face) to 28 min (at most 200 atoms, 7 faces) on 16 vCPUs, summing to 59 min.", "r²SCAN+rVV10 relaxation in a fixed cell, 8 runs (cell with vacuum): from 48 s (128 atoms, 9 k-points, 7 steps) to 6.1 min (192 atoms, 6 k-points, 24 steps) on 16 vCPUs (Intel Xeon), summing to 24 min.", "r²SCAN+rVV10 single point, 16 runs: from 11 s (64 atoms, 24 k-points) to 4.1 min (320 atoms, 6 k-points, cell with vacuum) on 16 vCPUs, summing to 14 min.", "r²SCAN+rVV10 single point with band energies, 6 runs: from 10 s (64 atoms, 12 k-points, bands at 1 k-point) to 6.9 min (320 atoms, 6 k-points, bands at 14 k-points, cell with vacuum) on 16 vCPUs (Intel Xeon), summing to 13 min.", "HSE06 single point with band energies (64 atoms, 12 k-points, bands at 2 k-points): 30 s on 32 vCPUs (Intel Xeon).", "HSE06 single point, 4 runs (cell with vacuum): from 85 s (64 atoms, 6 k-points) to 3.6 min (192 atoms, 2 k-points) on 16 vCPUs (Intel Xeon), summing to 9.4 min.", "Together these used 32 vCPU-hours.", "These runs were for 4 cuts of its faces together."]}}